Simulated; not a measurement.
{"formula": "Cs2CeCu3F12", "space_group": "R-3m", "property": "magnetic ground state among collinear orders", "method": {"name": "r²SCAN", "program": "dft", "known_error": "On insulators without a U in our tests, it told rightly whether a magnet has a net moment or is an antiferromagnet in 124 of 135, missed measured ordered moments by 0.4 μB on average, and gave an order to 9 of 22 that really have none. Its competing phases and elements may have used any of our builds. Put on one zero, their energies agreed within 0.13 meV per atom in nine of ten, but about one magnetic run in fifty ended in another state."}, "notes": ["The moments are spins alone, and a site's is that within a sphere whose radius is about 0.4 of its atom's shortest bond.", "A label such as F1 counts that element's sites, in the structure's order."], "caution": "Some of these results are doubtful; see the notes after them.", "values": {"magnetic_order": "ferrimagnetic", "kind_of_order_is_decided_in_this_method": true, "net_moment_μB_per_formula_unit": 1.0, "magnetisation_T": 0.038, "site_moments_μB": {"Cu": [0.77, -0.74], "F1": [0.1, 0.0]}, "list_of_orders": [{"order": "the ground state's order (spins opposed in 2/3 of the Cu–Cu pairs at 3.61 Å, 2/3 at 6.26 Å and 2/3 at 7.11 Å)", "energy_meV_per_magnetic_atom": -36}, {"order": "spins opposed in 2/3 of the Cu–Cu pairs at 3.61 Å, 2/3 at 6.26 Å and 1/3 at 7.11 Å", "energy_meV_per_magnetic_atom": -36}, {"order": "spins opposed in 2/3 of the Cu–Cu pairs at 3.61 Å, 1/3 at 6.26 Å and 1/3 at 7.11 Å", "energy_meV_per_magnetic_atom": -34}, {"order": "spins opposed in 1/3 of the Cu–Cu pairs at 3.61 Å, 2/3 at 6.26 Å and 2/3 at 7.11 Å", "energy_meV_per_magnetic_atom": -18.9}, {"order": "parallel spins", "energy_meV_per_magnetic_atom": 0}]}, "structure": {"cell": {"a": 7.222, "c": 20.451}, "sites": [["Cs", "6c", 0, 0, 0.3976], ["Ce", "3a", 0, 0, 0], ["Cu", "9d", 0.5, 0, 0.5], ["F", "18h", 0.129, 0.871, 0.1705], ["F", "18h", 0.1491, 0.8509, 0.9454]], "relaxed_in": "r²SCAN", "starting_structure": "a calculated one from the Alexandria database"}, "ground_state": {"method": "r²SCAN", "program": "dft", "energy_above_hull_meV_per_atom": 19}, "notes_on_the_results": {"notes": ["By their coarse meshes of k-points, the list's energies can be several meV off.", "Spins are opposed in 2/3 of the Cu–Cu pairs at 3.61 Å. The pairs that F bridges at over 140° are Cu–F–Cu at 3.61 Å (145°), 2/3 opposed.", "This is the lowest state found from seven collinear starts. The list's distances and energies, per Cu, are from rougher runs with fewer k-points, on the structure relaxed from parallel spins. With the two compared states relaxed and with the full k-points, this state lies 38 meV per Cu below parallel spins. The list leaves out further states, from +0.2 up.", "By our own fit to the orders' energies, the Cu–Cu pairs at 3.61 Å favour opposed spins, yet this order has 1/3 of them parallel. So a non-collinear order, which this search leaves out, is likely to be lower.", "In its magnetic order, a distortion shifts atoms by up to 0.02 Å, which is averaged out in the structure that is given.", "Without a U, the gap in r²SCAN of a compound with moments on an open d shell can be several times too narrow."]}}